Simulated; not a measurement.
{"formula": "AsP5", "space_group": "Cm", "property": "point defect", "of": {"defect": "interstitial H"}, "method": {"name": "HSE06 supercell at one k-point, with the atoms held where r²SCAN+rVV10 left them after a search in PBEsol, and corrected for its size", "program": "VASP 6.6.1, with our DFT code for the band gap and the permittivities, our DFT code for the step to the valence-band top, and pydefect 0.10.1 for the correction", "known_error": "This sort of defect wasn't checked systematically, but donors' levels deeper than 0.1 eV were 0.3 eV from measured ones on average, and anion vacancies' 0.5 eV. Any check of this hybrid's levels against measurement, here or in the notes, used r²SCAN's step from the supercell's highest filled level to the valence-band top. None was repeated with the hybrid's own step, which is used here. That step is calculated in our DFT code, and is taken to be the same in VASP."}, "notes": ["Only its likeliest places were calculated, so a lower one may have been missed. Only the nearest neighbours are listed, so longer bonds may be left out."], "caution": "Some of these results are doubtful; see the notes after them.", "values": {"host_band_gap_eV": 0.77, "stable_charges": [1, -1], "transition_levels": [{"charges": "+1/-1", "above_valence_band_eV": 0.46, "below_conduction_band_eV": 0.31}]}, "structure": {"cell": {"a": 10.765, "b": 3.351, "c": 8.118, "beta": 121.87}, "sites": [["As", "2a", 0, 0, 0], ["P", "2a", 0.0369, 0, 0.4886], ["P", "2a", 0.2589, 0, 0.1387], ["P", "2a", 0.4263, 0, 0.7675], ["P", "2a", 0.6025, 0, 0.701], ["P", "2a", 0.7919, 0, 0.3449]], "relaxed_in": "r²SCAN+rVV10", "starting_structure": "a calculated one from the Alexandria database"}, "ground_state": {"method": "r²SCAN+rVV10", "program": "our DFT code", "energy_above_hull_meV_per_atom": 30, "magnetic_order": "none"}, "notes_on_the_results": {"notes": ["Charges from +1 to −1 were calculated, in a supercell of 48 atoms whose images lie 10.5 Å apart. There, at one mean-value k-point, away from Γ, VASP relaxed 14 defect structures with PBEsol, and then, with r²SCAN+rVV10, the best at each charge that the defect held. A relaxation stops, often at its first step in the second functional, once it is predicted to gain under 4 meV more in the first or 8 meV in the second, and that gain is counted. One that runs out of steps may have up to 50 meV left. The size correction (after Kumagai and Oba) uses a static permittivity of 8.3 to 12.9 by axis, from our DFT code's perturbation theory with r²SCAN. That functional gives this crystal a direct gap of only 0.41 eV, so the permittivity is a rough one, from a coarse k-mesh that avoids the points of high symmetry.", "VASP then ran HSE06 on two of the defect's structures and on the perfect cell, with the atoms held. Those are the states that were stable in r²SCAN or might become so, and the hybrid hasn't tested any other charge. The valence-band top is the perfect cell's highest level, moved by HSE06's own step from its k-point to the true top, and the gap of 0.8 eV is HSE06's by our DFT code. The step from the perfect cell's highest filled level to the valence-band top is 0.41 eV, by two HSE06 runs in our DFT code on r²SCAN+rVV10's structures: the perfect supercell at its one k-point, and the crystal's own cell on a k-mesh. Having only one k-point shifts that level, usually downwards through the exact exchange, and counting the step from it cancels that error.", "As the Fermi level rises through the gap, the defect's charge goes from +1 to −1. (+1/−1) lies 0.46 eV above the valence-band top and 0.31 eV below the conduction-band bottom. It takes more than one electron at once (negative U), and there the charge 0 lies 0.27 eV higher by a hydrogen-like estimate.", "Counting from the valence-band top, the study from r²SCAN+rVV10's energies, in the same gap, has (+1/−1) at 0.42 eV.", "At a charge of +1, it has 1 P at 1.43 Å. At a charge of −1, it has 1 P at 1.44 Å.", "The remaining notes are on the crystal's structure and ground state.", "In r²SCAN+rVV10, a gap as narrow as this crystal's is often half the real one, or less."]}, "run_times": {"this_property": ["Our DFT code, r²SCAN single point, 2 runs (6 atoms): 6 s (81 k-points) and 12 s (300 k-points) on 4 vCPUs (AMD EPYC).", "Our DFT code, r²SCAN single point with band energies (6 atoms, 200 k-points, bands at 285 k-points): 12 s on 16 vCPUs (AMD EPYC).", "Our DFT code, r²SCAN single point with band energies (6 atoms, 200 k-points, bands at 16 k-points): 11 s on 4 vCPUs (AMD EPYC).", "Our DFT code, HSE06 single point with band energies (6 atoms, 135 k-points, bands at 5 k-points): 1.9 min on 16 vCPUs (Intel Xeon).", "Our DFT code, r²SCAN single point with band energies (6 atoms, 144 k-points, bands at 4 k-points): 5 s on 4 vCPUs (AMD EPYC).", "Our DFT code, r²SCAN DFPT permittivity and Born charges with their ground state (6 atoms, 81 k-points): 38 s on 16 vCPUs (AMD EPYC).", "Our DFT code, r²SCAN DFPT Γ-point phonons with their ground state (6 atoms, 81 k-points): 2.4 min on 16 vCPUs (AMD EPYC).", "pydefect, finite-size charge corrections, 16 runs: 2 to 3 s each on 4 vCPUs (AMD EPYC), summing to 42 s.", "Our DFT code, HSE06 single point of the perfect supercell for the step to the valence-band top (48 atoms, 1 k-point): 6 s on 16 vCPUs (Intel Xeon).", "Our DFT code, HSE06 single point with band edges for the step to the valence-band top (6 atoms, 160 k-points): 7 s on 16 vCPUs (Intel Xeon).", "Its runs, timed or not, include those on the perfect crystal, and the semilocal search for the defect's structures."]}}